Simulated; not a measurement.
{"formula": "TlAgMnBr4", "space_group": "P2_1/m", "property": "band gap", "method": {"name": "HSE06, without phonons or spin–orbit coupling, but for the values that name the coupling", "program": "dft", "known_error": "In our tests on 44 magnetic insulators of 3d metals, HSE06 missed the measured gap, mostly an edge of absorption, by 0.7 eV on average, and was usually too wide."}, "notes": ["HSE06's band edges were sought on its k-mesh, at points where the ground state's bands lie at or near their edges, and where its own levels pointed to a narrower gap. So a place that symmetry doesn't fix is usually taken from those bands, and is only rough.", "Excitations within a partly filled d shell can absorb light far below this gap.", "That is with the moments along c, and is only an estimate, since a magnet's band edges may be other states in the two methods.", "Coordinates of k are in the reciprocal axes of the conventional cell.", "The remaining notes are on the crystal's structure and ground state.", "r²SCAN+U+rVV10 can choose the wrong magnetic order, or give one to a crystal that really has none."], "caution": "The crystal's structure or ground state is in some doubt; see the notes after the results.", "values": {"band_gap_eV": 3.86, "gap_type": "indirect", "valence_top_at": "near k = (0, 0.33, 0.5)", "conduction_bottom_at": "zone-boundary point k = (0, 0, 0.5)", "least_direct_gap_eV": 3.94, "least_direct_gap_at": "zone-boundary point k = (0, 0, 0.5)", "band_gap_with_spin_orbit_eV": 3.74, "sizes_of_the_largest_moments_within_atomic_spheres_μB": {"Mn": 4.4}}, "structure": {"cell": {"a": 6.507, "b": 7.354, "c": 8.937, "beta": 104.37}, "sites": [["Tl", "2e", 0.2127, 0.25, 0.0467], ["Ag", "2e", 0.1718, 0.25, 0.5256], ["Mn", "2e", 0.7656, 0.25, 0.6734], ["Br", "2e", 0.5145, 0.25, 0.4136], ["Br", "2e", 0.6338, 0.25, 0.9113], ["Br", "4f", 0.0447, -0.0014, 0.7198]], "relaxed_in": "r²SCAN+U+rVV10 (U = 1.7 eV on Mn)", "starting_structure": "a calculated one from the Alexandria database"}, "ground_state": {"method": "r²SCAN+U+rVV10", "program": "dft", "energy_above_hull_meV_per_atom": 71, "band_gap_eV": 3.16, "band_gap_with_spin_orbit_eV": 3.04, "magnetic_order": "antiferromagnetic"}, "notes_on_the_results": {"notes": ["At their nearest, the two edges' k-points lie 0.28 Å⁻¹ apart.", "The gap with spin–orbit coupling is HSE06's, less the 0.12 eV that the coupling takes from the gap in r²SCAN+U+rVV10 on this structure.", "The remaining notes are on the crystal's structure and ground state.", "In rougher runs, whose k-points may differ, another magnetic order lies only 1.7 meV per Mn above the one that is given, and has a gap in r²SCAN+U+rVV10 that is about 0.3 eV wider."]}, "run_times": {"this_property": ["HSE06 single point with band energies (14 atoms, 18 k-points, bands at 9 k-points, spin-polarised): 95 s on 16 vCPUs (Intel Xeon)."]}}